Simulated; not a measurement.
{"formula": "In2UCl4F2", "space_group": "C2/m", "property": "magnetic ground state among collinear orders", "method": {"name": "r²SCAN+rVV10", "program": "dft", "known_error": "On compounds of Ce, Yb and the actinides in our tests, it told rightly whether a magnet has a net moment or is an antiferromagnet in 29 of 41, and gave moments to 30 of 43 that have no magnetic order. Its competing phases and elements may have used any of our builds. Put on one zero, their energies agreed within 0.13 meV per atom in nine of ten, but about one magnetic run in fifty ended in another state."}, "notes": ["The moments are spins alone, and a site's is that within a sphere whose radius is about 0.4 of its atom's shortest bond.", "The values with spin–orbit coupling rest on a further run, with no atom moved and the spins started along c. All the others leave it out. A small change in an actinide's spin doesn't show that the coupling matters little.", "A partly filled 5f shell has several states in r²SCAN, and a calculation can end in one that is up to 0.1 eV per atom above the lowest, with another gap and another ranking of the magnetic orders. In our tests against measurement, r²SCAN bound uranium's fluorides and chlorides too strongly, by 0.06 to 0.24 eV per atom, and most at its highest valences.", "The moments on uranium are the spins alone, without the orbital moment, which opposes the spin and is usually as large or larger. The real moments on uranium, and their order, may be quite different, or they may vanish.", "r²SCAN puts the filled 5f levels of uranium too high and the empty ones too low, so the real gap may be much wider than r²SCAN's, as it was by 1.5 to 2 eV in our tests of three dioxides.", "With spin–orbit coupling a gap in r²SCAN+rVV10 is usually too narrow, so it needn't be nearer the real one than the gap without."], "caution": "Some of these results are doubtful; see the notes after them.", "structure": {"cell": {"a": 11.096, "b": 7.485, "c": 5.529, "beta": 98.57}, "sites": [["In", "4i", 0.3273, 0, 0.6662], ["U", "2a", 0, 0, 0], ["Cl", "8j", 0.1145, 0.2526, 0.7784], ["F", "4i", 0.1426, 0, 0.2926]], "relaxed_in": "r²SCAN+rVV10", "starting_structure": "a calculated one from the Alexandria database"}, "values": {"magnetic_order": "ferromagnetic", "kind_of_order_is_decided_in_this_method": false, "net_moment_μB_per_formula_unit": 2.0, "magnetisation_T": 0.1, "site_moments_μB": {"U": 1.59, "F": -0.03}, "with_spin_orbit": {"sizes_of_spin_moments_μB": {"U": 1.49}, "net_spin_moment_μB_per_formula_unit": 1.9}, "without_it_on_the_same_k_points": {"sizes_of_spin_moments_μB": {"U": 1.59}, "net_spin_moment_μB_per_formula_unit": 2.0}, "list_of_orders": [{"order": "spins opposed in all of the U–U pairs at 5.53 Å and none at 6.69 Å", "energy_meV_per_magnetic_atom": -0.1}, {"order": "spins opposed in all of the U–U pairs at 5.53 Å and all at 6.69 Å", "energy_meV_per_magnetic_atom": -0.1}, {"order": "spins opposed in none of the U–U pairs at 5.53 Å and all at 6.69 Å", "energy_meV_per_magnetic_atom": 0.0}, {"order": "parallel spins", "energy_meV_per_magnetic_atom": 0}]}, "ground_state": {"method": "r²SCAN+rVV10", "program": "dft", "energy_above_hull_meV_per_atom": 71}, "notes_on_the_results": {"notes": ["By their coarse meshes of k-points, the list's energies can be several meV off.", "The crystal's relaxation moved far from the starting structure.", "The magnetic order is undecided, since the lowest states are too close to rank with confidence. One of them has opposed spins and no net moment, and the values are for another.", "This is the lowest state found from 12 collinear starts. The list's distances and energies, per U, are from rougher runs with fewer k-points, on the structure relaxed from parallel spins. With the full k-points, and relaxed only where that promised a gain, the best other state lies within 0.1 meV per U of it. In the rougher runs, an opposed order at 0.0 meV per U has a gap in r²SCAN+rVV10 that is 0.07 eV wider than parallel spins'. The list leaves out further states, from +6.2 up."]}}